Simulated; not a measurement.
{"formula": "SrY4Se6", "space_group": "Cmcm", "property": "band gap", "method": {"name": "HSE06, without phonons or spin–orbit coupling", "program": "dft", "known_error": "In our tests HSE06 closed several narrow gaps, of up to 0.3 eV, and an optical one of 0.75 eV. A zero can also be false where the real crystal has a lower symmetry."}, "notes": ["The calculation keeps the crystal's symmetry, so it could miss a gap that needs orbitals or charges to order, or atoms to pair."], "values": {"band_gap_eV": 0.0}, "structure": {"cell": {"a": 4.084, "b": 13.414, "c": 20.907}, "sites": [["Sr", "4c", 0, 0.1595, 0.25], ["Y", "8f", 0, 0.0926, 0.6281], ["Y", "8f", 0, 0.3614, 0.5394], ["Se", "4a", 0, 0, 0], ["Se", "4c", 0, 0.8263, 0.25], ["Se", "8f", 0, 0.2696, 0.0873], ["Se", "8f", 0, 0.4549, 0.661]], "relaxed_in": "r²SCAN+rVV10", "starting_structure": "a calculated one from the Alexandria database"}, "ground_state": {"method": "r²SCAN+rVV10", "program": "dft", "energy_above_hull_meV_per_atom": 25, "band_gap_eV": 0.0, "magnetic_order": "none"}, "run_times": {"this_property": ["HSE06 single point with band energies (22 atoms, 20 k-points, bands at 7 k-points): 77 s on 32 vCPUs (Intel Xeon)."]}}